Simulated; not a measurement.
{"formula": "Sr2GdMoO6", "space_group": "P2_1/c", "property": "band gap and magnetic moments under pressure", "method": {"name": "r²SCAN+U (U = 2.7 eV on Mo), from cells of slightly less and more volume with the shape and atoms relaxed, at 0 K", "program": "dft", "known_error": "In our tests of r²SCAN on nine mostly stiff crystals without moments, the gap's dE/d ln V was on average 1.0 eV from the measured one and its dE/dP 7 meV per GPa, though a soft crystal's error per GPa can be many times that, and those tests say nothing of a magnet's slopes."}, "notes": ["The remaining notes are on the crystal's structure and ground state.", "The gap in r²SCAN+U may be too narrow, but a U on Mo or W can also open a gap in a crystal that is really a metal.", "r²SCAN+U can choose the wrong magnetic order, or give one to a crystal that really has none."], "caution": "Some of these results are doubtful; see the notes after them.", "values": {"gap_slope_with_pressure_meV_per_GPa": -7.8, "gap_slope_with_log_volume_eV": 1.1, "least_direct_gap_slope_with_log_volume_eV": 0.81, "log_moment_slope_with_log_volume": 0.09, "hydrostatic_bulk_modulus_GPa": 142}, "structure": {"cell": {"a": 5.849, "b": 5.948, "c": 10.002, "beta": 125.39}, "sites": [["Sr", "4e", 0.2657, 0.0386, 0.7504], ["Gd", "2a", 0, 0, 0], ["Mo", "2d", 0.5, 0, 0.5], ["O", "4e", 0.1866, 0.023, 0.2744], ["O", "4e", 0.2761, 0.7022, 0.0453], ["O", "4e", 0.3518, 0.2299, 0.0508]], "relaxed_in": "r²SCAN+U (U = 2.7 eV on Mo)", "starting_structure": "a calculated one from the Materials Project"}, "ground_state": {"method": "r²SCAN+U", "program": "dft", "energy_above_hull_meV_per_atom": 10, "band_gap_eV": 1.2, "magnetic_order": "antiferromagnetic"}, "notes_on_the_results": {"notes": ["With 2% less and more volume (steps of 0.02 in ln V), and the shape and atoms relaxed, in the same magnetic order, the pressure changes by +2.96 and −2.71 GPa, which is a bulk modulus of 142 GPa. Each 1% of volume changes a by 0.33%, b by 0.33% and c by 0.34%, and the angles too.", "The r²SCAN+U gap changes by −21 meV when squeezed and by +23 meV when stretched, so dE/d ln V is 1.10 eV and dE/dP is −7.8 meV per GPa.", "The least direct gap changes by −15 meV when squeezed and by +17 meV when stretched, so its dE/d ln V is 0.81 eV and its dE/dP is −5.7 meV per GPa.", "The integral of the spin density's size, which is 0.82 μB per atom, changes by −0.18% when squeezed and by +0.16% when stretched, so d ln m/d ln V is 0.09.", "A slope of under 1 eV in the volume is within the method's error, so even its sign is unsure."]}, "run_times": {"this_property": ["r²SCAN+U relaxation in a fixed cell, 7 runs (40 atoms, 75 k-points, spin-polarised): from 2.1 min (3 steps) to 4.2 min (6 steps) on 16 vCPUs (AMD EPYC), summing to 23 min.", "r²SCAN+U single point with band energies, 3 runs (40 atoms, 75 k-points, bands at 27 k-points, spin-polarised): 1.7 to 1.8 min each on 16 vCPUs (AMD EPYC), summing to 5.2 min.", "Together these used 7.5 vCPU-hours."]}}